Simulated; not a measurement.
{"formula": "C15H10ClNO", "space_group": "P-1", "property": "refractive index and optical absorption", "method": {"name": "r²SCAN+rVV10 by independent particles, moved to HSE06's gap, without excitons, local fields, phonons or spin–orbit coupling", "program": "dft", "known_error": "In our tests on three crystals of molecules or rare-gas atoms the refractive index was 6 to 9% too high, partly because their relaxed cells are denser than the measured ones."}, "notes": ["Local fields, which are strong in a molecule or a molecular ion, would lower the index most along its bonds, and can halve the birefringence, though they hardly changed a carbonate's.", "The onsets rest on HSE06's gap, which is too narrow in such crystals, and leave out excitons, which lower a real edge and so take back much of that error, or reverse it. In our two tests, that gap lay 0.3 and 0.4 eV above the measured edge of absorption.", "Coordinates of k are in the reciprocal axes of the conventional cell.", "The remaining notes are on the crystal's structure and ground state.", "In a crystal of molecules, the gap in r²SCAN+rVV10 was typically 35 to 45% narrower than by G₀W₀ in our tests."], "structure": {"cell": {"a": 5.669, "b": 7.025, "c": 14.404, "alpha": 79.02, "beta": 82.17, "gamma": 89.86}, "sites": [["C", "2i", 0.0145, 0.0031, 0.3107], ["C", "2i", 0.0342, 0.9005, 0.8539], ["C", "2i", 0.1031, 0.0973, 0.2191], ["C", "2i", 0.1775, 0.6009, 0.2027], ["C", "2i", 0.1841, 0.5164, 0.2978], ["C", "2i", 0.1995, 0.2595, 0.4957], ["C", "2i", 0.2108, 0.0877, 0.6706], ["C", "2i", 0.2577, 0.9908, 0.8373], ["C", "2i", 0.3034, 0.1834, 0.5742], ["C", "2i", 0.3452, 0.0844, 0.7454], ["C", "2i", 0.3726, 0.5902, 0.1341], ["C", "2i", 0.3882, 0.4221, 0.3252], ["C", "2i", 0.3946, 0.3291, 0.4247], ["C", "2i", 0.4156, 0.5869, 0.7439], ["C", "2i", 0.4244, 0.5044, 0.8389], ["H", "2i", 0.0122, 0.2663, 0.4888], ["H", "2i", 0.0189, 0.6746, 0.1824], ["H", "2i", 0.0306, 0.5231, 0.351], ["H", "2i", 0.1199, 0.0021, 0.3682], ["H", "2i", 0.2755, 0.1708, 0.2045], ["H", "2i", 0.2589, 0.6624, 0.7229], ["H", "2i", 0.2729, 0.5165, 0.892], ["H", "2i", 0.3614, 0.9885, 0.8953], ["H", "2i", 0.3654, 0.6538, 0.0598], ["H", "2i", 0.5181, 0.1572, 0.7318], ["O", "2i", 0.4573, 0.7942, 0.4472], ["N", "2i", 0.4, 0.7022, 0.5422], ["Cl", "2i", 0.0774, 0.2209, 0.032]], "relaxed_in": "r²SCAN+rVV10", "starting_structure": "a measured one from the Crystallography Open Database"}, "values": {"refractive_index_at_long_wavelengths": 1.88, "electronic_permittivity": 3.52, "refractive_index_at_589_nm": 1.95, "refractive_index_at_589_nm_by_polarisation": {"at 15° from b": 1.6, "at 5° from a": 1.94, "at 29° from c": 2.25}, "birefringence_at_long_wavelengths": 0.557, "birefringence_at_589_nm": 0.655, "abbe_number": 16, "onset_of_direct_absorption_at_1_per_μm_eV": 4.01, "onset_above_band_gap_eV": 0.0, "onset_of_direct_absorption_at_10_per_μm_eV": 4.06, "direct_absorption_at_589_nm_per_μm": 0, "efficiency_of_an_ideal_solar_cell_0.5_μm_thick_by_direct_absorption_percent": 0.0}, "ground_state": {"method": "r²SCAN+rVV10", "program": "dft", "energy_above_hull_meV_per_atom": 298, "magnetic_order": "none"}, "notes_on_the_results": {"notes": ["Every transition is moved up by 0.73 eV, which makes the least direct gap 4.01 eV, as in HSE06. That is also its band gap.", "The transition across r²SCAN+rVV10's least direct gap, at the zone-boundary point k = (0.5, −0.5, 0), is allowed: its Kane energy 2|p|²/m is 1.61 eV, as a mean over polarisations.", "Some polarisation reaches 1 per μm at 4.01 eV, and at 4.64 eV all of them do, a spread of 0.63 eV. The first polarisation lies at 33° from c and the last at 18° from b, 87° apart.", "Up to 11 eV, the mean ε₂, smoothed by 0.1 eV, has peaks of 3.8 at 4.3 eV, 4.2 at 4.9 eV, 5.0 at 6.1 eV and 1.3 at 7.5 eV."]}, "run_times": {"this_property": ["HSE06 single point with band energies (56 atoms, 12 k-points, bands at 7 k-points): 70 s on 16 vCPUs (Intel Xeon).", "r²SCAN+rVV10 single point with independent-particle optics (56 atoms, 32 k-points, 223 bands, k·p interpolation between the k-points): 32 s on 16 vCPUs (AMD EPYC).", "r²SCAN+rVV10 single point with independent-particle optics (56 atoms, 32 k-points, 1 k-point for the optics, 79 empty bands): 23 s on 16 vCPUs (AMD EPYC).", "Together these used 33 vCPU-minutes."]}}